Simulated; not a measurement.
{"step": "Al(CH3)2Cl* + NiCl2* → Al(CH3)2Cl2* + NiCl*", "face": "NiAl(100)", "about": "Part of a network of reactions for the thermal atomic layer deposition of NiAl on itself. The slab was cut from the crystal at rev-vdW-DF2's lattice (a = 2.881 Å), and is 8.6 Å thick, with its lowest 57% of atoms held and Al outermost. In rev-vdW-DF2 its surface energy is 26% above that of the lowest face that was tried, (110), at chemical potentials midway between those of the film's equilibria with its two neighbouring solids. In rev-vdW-DF2's tests of this slab with Cl, CO and an adatom, a finer k-mesh than the energies' moved an energy of adsorption by up to 0.02 eV (1.4%), a wider cell (where the site was the same) by 0.007 eV (0.4%), and more held layers by 0.03 eV (1.9%), where the percentages are of those energies' mean size.", "method": "Plane-wave PAW DFT in our DFT code. rev-vdW-DF2 made the structures and vibrations, from starts that learned potentials proposed, and r²SCAN+rVV10, optB88-vdW and RPBE are single points on those structures. optB88-vdW is close kin to rev-vdW-DF2, so their agreement shows little, and RPBE has no dispersion, so it binds large fragments too weakly. A star marks what is adsorbed. Each fragment is alone in its cell on a clean face, where a film that grows is crowded and rough. Energies are electronic, with no zero-point energy unless they say so. The slab is Al48Ni36, with its lowest 48 atoms held, in a cell of 1.00 nm² by 27.5 Å, with a dipole correction. Its k-mesh is 2×2 shifted for structures and 3×3 shifted for energies, which are extrapolated from a Gaussian smearing of 0.2 eV. Each energy had a search for lower electronic states. rev-vdW-DF2's also tested for a magnet, and the other methods have spin only where it found one. Wavenumbers are with the slab held still, so by the reduced mass the stretch of a bond to one of its atoms is too low, by up to about half where that atom is much the lighter. Reactants and products are each at their lowest found, and apart, from runs that aren't among those timed here. For a metal complex that any cycle doses, a whole silane, H2, O2, O3 and N2O, that is only among the forms in which it lands from the gas. Atoms count as bonded within 1.22 times the sum of their covalent radii plus 0.1 Å, and hollows of different stacking aren't told apart.", "search": "The learned potential PET-MAD began 18 scans and 40 guesses with the bonds half made, and refined the lowest, which it also tried at 24 other places. Another learned potential climbed from 32 copies of the lowest tops. DFT tried 2 of the lowest paths, and a lower one may exist. Moves between sites and conformers are taken to be faster than the step. One calculator jumped between all these structures, which is the likely cause of any warning on its trajectory's energy.", "known_errors": ["Against 15 barriers of small molecules on Ru, Rh, Ir and NiAl, derived from measurements (three are those of functionals that match molecular beams, one of them RPBE), the mean absolute error was 0.41 eV (46% of the mean size) in rev-vdW-DF2, 0.50 (55%) in r²SCAN+rVV10, 0.35 (39%) in optB88-vdW and 0.16 (18%) in RPBE. On average rev-vdW-DF2 put the 7 from the gas 0.56 eV (77%) too low, the 5 splittings on the surface 0.29 eV (31%) too low and the 3 recombinations 0.28 eV (22%) too high. In rev-vdW-DF2, 29 differences between them of over 0.2 eV (0.87 on average) were 58% off, and 86% had the right sign. So rev-vdW-DF2 missed our pass mark (0.2 eV and 25%, with differences under 50% off and 85% right in sign). RPBE met it. Trends between faces are barely tested. No measured case had a halogen, a precursor or a large ligand, or was on Mo or a silicide.", "In all 26 whole reactions that were checked against tabulated enthalpies (of metal halides, carbonyls and RuO₄), all four methods put the way from the gaseous precursor to the film too far uphill, by a mean 1.6 to 1.9 eV a molecule (47% to 57% of the mean size). Their spread doesn't show this error, and how it's shared among the steps is unknown.", "A random 162 steps were searched again on PET-MAD alone, about three times as hard and from another seed. In rev-vdW-DF2 its top was over 0.1 eV lower (about 14% of a typical barrier) in 24, and that much higher in 11. Only 10 of the lower ones were converged saddles that lead to the products, and those were at most 0.5 eV lower.", "As a test of the program alone, VASP made r²SCAN+rVV10 single points on the same structures for 1099 steps of smaller fragments without spin. Its barriers differed from our DFT code's by a mean 0.004 eV (0.6% of their mean size), and by at most 0.03."], "outcome": "On the lowest proposed path DFT couldn't converge this step's saddle, so the barrier is only an estimate, which may be too high or too low. The top is no stationary point: DFT relaxed it with its reacting coordinates held where PET-MAD's path was highest, and with springs on any other bond within the adsorbate that was about to part. ", "reaction_energy_eV": {"rev-vdW-DF2": 0.36, "r²SCAN+rVV10": 0.48, "optB88-vdW": 0.28, "RPBE": 0.11, "range": "0.37 eV, 120% of their mean size (0.20 eV without RPBE)", "signs": "agree"}, "in_rev-vdW-DF2": {"apart": {"Al(CH3)2Cl*": "Al to 2 Al; C to 1 Al; Cl to 1 Al", "NiCl2*": "Ni to 4 Al and 1 Ni; Cl to 1 Al (×2)", "Al(CH3)2Cl2*": "Cl to 1 Al (×2)", "NiCl*": "Ni to 4 Al and 1 Ni; Cl to 1 Al"}, "at_the_top": {"bonds_to_the_slab_Å": {"Al1–Al(s)": [2.59, 2.88], "C6–Al(s)": [2.17], "Cl10–Al(s)": [2.36], "Ni11–Al(s)": [2.35, 2.38, 2.44, 2.45], "Ni11–Ni(s)": [2.73], "Cl12–Al(s)": [2.33, 2.75], "Cl13–Al(s)": [2.32]}, "own_bonds_Å": {"Al1–C2": 1.96, "Al1–C6": 2.17, "Al1–Cl10": 2.41, "Ni11–Cl13": 2.27}, "bader_charge_e": -3.83, "bader_charges_e": {"Al1": 1.27, "C2": -0.71, "C6": -0.94, "Cl10": -0.87, "Ni11": -1.15, "Cl12": -0.81, "Cl13": -0.73}, "work_function_eV": {"clean": 4.22, "with_it": 4.43}, "d_band_centre_of_the_bonded_atoms_when_clean_eV": -1.98, "largest_move_of_a_slab_atom_Å": 0.14, "wavenumbers_cm-1": "72i 53 68 77 82 83 86 112 125 127 140 145 152 186 192 196 218 228 261 287 291 379 486 622 641 652 658 1174 1198 1368 1372 1395 1403 2874 2922 2933 2980 3009 3020"}}, "notes": ["Past the top further bonds part, to give Al(CH3)Cl2* + NiCl* + CH3*, so the path doesn't end at the equation's products, and any backward rate follows only from detailed balance.", "In rev-vdW-DF2, r²SCAN+rVV10 the top lies below the reactants or the products, so the barrier is only the rise to the higher of those."], "run_times": ["a search for a fragment's poses with the learned potential PET-MAD (94 atoms): 1,781 s on 16 vCPUs (Intel Xeon).", "a search for a step's saddles with the learned potential PET-MAD (97 atoms): 2,248 s on 16 vCPUs (AMD EPYC).", "rev-vdW-DF2 search for a saddle and its ends in our DFT code, with the learned potential PET-MAD choosing the steps (97 atoms): 2,033 s on 16 vCPUs (AMD EPYC).", "rev-vdW-DF2 relaxation of a slab in our DFT code (84 atoms): 53 s on 16 vCPUs (Intel Xeon).", "rev-vdW-DF2 single point on a slab in our DFT code, with a search for lower electronic states, 3 runs (84 to 97 atoms): 37 to 314 s each on 16 vCPUs (AMD EPYC, Intel Xeon).", "r²SCAN+rVV10 single point on a slab in our DFT code, with a search for lower electronic states, 2 runs (84 to 97 atoms): 130 to 201 s each on 16 vCPUs (AMD EPYC).", "optB88-vdW single point on a slab in our DFT code, with a search for lower electronic states, 2 runs (84 to 97 atoms): 41 to 73 s each on 16 vCPUs (AMD EPYC, Intel Xeon).", "RPBE single point on a slab in our DFT code, with a search for lower electronic states, 2 runs (84 to 97 atoms): 44 to 46 s each on 16 vCPUs (AMD EPYC, Intel Xeon).", "searches for saddles and their ends with a learned potential, and not DFT (97 atoms): 20 s on one shared H100.", "rev-vdW-DF2 force constants of an adsorbate by finite differences in our DFT code, 3 runs (97 atoms): 461 to 669 s each on 16 vCPUs (AMD EPYC, Intel Xeon)."]}